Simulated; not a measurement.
{"formula": "Mn3OF5", "space_group": "P1", "property": "effective masses", "method": {"name": "r²SCAN+U without spin–orbit coupling or phonons, as the bare bands' conductivity masses, averaged over each edge's carriers at 300 K", "program": "The DFT code and BoltzTraP2 26.3.1"}, "notes": ["A carrier's mass is the harmonic mean over directions.", "The distance to the next band is the least at one k-point, among the states within 0.1 eV of the edge.", "The moments are held in their order, which a real crystal may have lost at 300 K. Another order, even of nearly the same energy, can halve or double a heavy mass.", "Values are capped at 50 mₑ. A heavier mass is only rough, and the interpolation's noise can make it far too light.", "These masses can depend strongly on the U, and with the same U two codes differed by a quarter in one of our tests. Real carriers in such a crystal may hop as small polarons, which are left out.", "The remaining notes are on the crystal's structure and ground state.", "In our tests on five chlorides and bromides, the gap in r²SCAN with a U was up to 1.5 eV too narrow. We have tested no fluoride, whose gap may be several eV too narrow.", "r²SCAN+U can choose the wrong magnetic order, or give one to a crystal that really has none."], "caution": "Some of these results are doubtful; see the notes after them.", "values": {"electron_mass_mₑ": 3.4, "electron_masses_by_direction_mₑ": {"at 11° from b": 1.6, "at 5° from c": 4.1, "normal to the bc plane": "over 50"}, "electron_density_of_states_mass_mₑ": 4.0, "effective_density_of_conduction_states_at_300_K_per_cm3": 2e+20, "distance_to_the_next_conduction_band_of_its_spin_eV": 0.77, "hole_mass_mₑ": 26, "hole_masses_by_direction_mₑ": {"at 8° from b": 13, "at 11° from a": 33, "at 4° from the normal to the ab plane": "over 50"}, "hole_density_of_states_mass_mₑ": 15, "effective_density_of_valence_states_at_300_K_per_cm3": 1.5e+21, "distance_to_the_next_valence_band_of_its_spin_eV": 0.07}, "structure": {"cell": {"a": 5.748, "b": 5.791, "c": 7.436, "alpha": 73.98, "beta": 74.02, "gamma": 72.06}, "sites": [["Mn", "1a", 0, 0, 0], ["Mn", "1a", 0.0036, 0.9844, 0.4759], ["Mn", "1a", 0.2966, 0.3056, 0.1489], ["Mn", "1a", 0.3237, 0.311, 0.6683], ["Mn", "1a", 0.6621, 0.6473, 0.8211], ["Mn", "1a", 0.6811, 0.6012, 0.3115], ["O", "1a", 0.22, 0.2327, 0.953], ["O", "1a", 0.975, 0.2965, 0.3162], ["F", "1a", 0.0357, 0.6481, 0.6393], ["F", "1a", 0.0806, 0.0896, 0.6806], ["F", "1a", 0.3006, 0.6809, 0.9925], ["F", "1a", 0.3724, 0.9094, 0.3236], ["F", "1a", 0.4079, 0.3904, 0.3519], ["F", "1a", 0.5809, 0.5278, 0.6117], ["F", "1a", 0.6341, 0.008, 0.6438], ["F", "1a", 0.6572, 0.282, 0.0066], ["F", "1a", 0.7813, 0.7455, 0.021], ["F", "1a", 0.8992, 0.8517, 0.3]], "relaxed_in": "r²SCAN+U (U = 1.7 eV on Mn)", "starting_structure": "a calculated one from the Materials Project"}, "ground_state": {"method": "r²SCAN+U", "program": "dft", "energy_above_hull_meV_per_atom": 36, "magnetic_order": "antiferromagnetic"}, "notes_on_the_results": {"notes": ["Electrons: 1.59 mₑ at 11° from b, 4.14 at 5° from c and 100 normal to the bc plane, with a harmonic mean of 3.41. Their density-of-states mass, with all bands and valleys, is 3.95 mₑ. At the edge's own wavevector, the next band of its spin lies 1.06 eV higher. Among the states within 0.1 eV of the edge, that vertical distance falls to about 0.77 eV.", "Holes: 13.1 mₑ at 8° from b, 33.1 at 11° from a and 140 at 4° from the normal to the ab plane, with a harmonic mean of 26.5. Their density-of-states mass, with all bands and valleys, is 15.3 mₑ. At the edge's own wavevector, the next band of its spin lies 0.20 eV lower. Among the states within 0.1 eV of the edge, that vertical distance falls to about 0.07 eV.", "The gap of these bands, 0.65 eV, is well under HSE06's, 1.71, but HSE06 can overstate the gaps of such compounds, so either may be the nearer.", "The magnetic cell is twice as large as the crystal's primitive cell. That folds the bands, so the next band can be the same one, brought from another wavevector.", "The remaining notes are on the crystal's structure and ground state.", "Another structure of this formula, one from the Materials Project in space group C2/m, lies 15 meV per atom below the crystal."], "on_the_method": {"known_error": "We have no test on magnets or on bands as narrow as its electrons' and holes', whose masses depend strongly on the functional and the U, and whose real carriers often hop as small polarons."}}, "run_times": {"this_property": ["r²SCAN+U single point with band energies, 5 runs (36 atoms, 105 k-points, spin-polarised): from 75 s (bands at 71 k-points) to 11 min (bands at 320 k-points) on 16 vCPUs, summing to 25 min.", "BoltzTraP2, band interpolation and Boltzmann transport (36 atoms, 8 bands, 253 irreducible k-points): 3 s on 4 vCPUs (AMD EPYC).", "Together these used 6.6 vCPU-hours."]}}